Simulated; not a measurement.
{"what": "The passage of one Bi atom through graphene with a divacancy whose 4 rim atoms are replaced by N.", "series": ["Metals through graphene with a divacancy whose 4 rim atoms are replaced by N (the metal changes)", "Bi through openings in graphene (the opening changes)"], "method": "Plane-wave PAW DFT in our DFT code, with a smooth cutoff about 510 eV, Gaussian smearing of 0.05 eV, a dipole correction and a search for lower electronic states at each minimum and top. Structures, and every value that names no other method, are from r²SCAN+rVV10 on a shifted 2×2 k-mesh, at its own lattice constant. The values of HSE06+rVV10, rev-vdW-DF2, RPBE are single points at those structures, and not their own minima or saddles. HSE06's rVV10 has our DFT code's own fitted damping. RPBE has no dispersion. Each value under energies includes the change that r²SCAN+rVV10 gave on a shifted 4×4 k-mesh. The periodic cell is neutral, with one guest, and the sheet free-standing, with no substrate, metal film or field. Energies are static, with no zero-point or thermal terms, and with collinear spin and no spin–orbit coupling.", "search": "The learned potential PET-MAD-S 1.6 proposed the structures: it dropped the atom on up to ten spots of each face (or of one, where they're alike) and put it at 16 random places in the sheet, all within 2.5 Å of the defect's middle, and relaxed 15 ways through, of which 1 had its minima relaxed in DFT. The minima and tops given here were then relaxed in r²SCAN+rVV10, with every atom free and the cell fixed, the tops by a climbing elastic band. The atom was also dropped into the widest channel in r²SCAN+rVV10 itself. The path is the lowest over all those hops, which may be joined through copies by symmetry. Hops that looked far lower than the highest weren't climbed. No path was tried on which the atom stays behind in place of one of the sheet's, so a lower route may exist.", "lab_check": "The barriers are unchecked, as we found no measured one for a metal's passage through a known opening. Against related measurements, mostly on supported sheets or bulk crystals, r²SCAN+rVV10 missed two of our marks. Taking a top under the free atom's energy plus 0.3 eV as passable, it gave 4 of 5 reported outcomes (3 of them inferred with DFT's help), but not the only one that was blocked, Au at bilayer silica. For K on graphene it gave a binding 46% (0.46 eV) stronger, and a height just over 7% lower, than those on graphite, against marks of 25% and 7%. It met our marks on 6 bond lengths in graphene's holes (1.2% off on average; 4 are EXAFS fits of N-doped carbon powders) and on adatoms' sites and magnetism (5 of 6 right, but not Co's site).", "known_errors": "The search can miss a lower path or minimum. A second one, with other random starts and twice the effort, moved 5 of 58 random cases' barriers by over 0.1 eV: one down by 0.4 eV (53%), and four up by 8 to 14%. Another learned potential led DFT to a barrier over 0.1 eV lower in 2 of 27 (by 4 to 5%), and to such a deeper minimum in 1 of 28 (by 7% of its binding). Cells about twice as large moved 10 barriers by 0.05 eV on average (1.5% of their mean, but 45% of the smallest), and their binding energies by up to 7%, though the cases that depend most on the k-mesh weren't among them. In 4 cases VASP, on the same structures, differed by up to 0.02 eV in the barrier (at most 8%) and up to 0.13 eV in the binding energy (29% of that one).", "definitions": "A minimum counts if the guest has pulled none of the sheet's atoms from its place and lies within 3.3 Å of the defect's axis, or else only where no other was found. A landing is the lowest such one that an atom dropped from that side relaxed into, which can lie within the sheet, or at which the proposed paths stopped at over 0.5 Å from the middle on that side, if the way from there has the same top. A barrier is the path's top over that landing, so it leaves out the energy to get away again afterwards. The binding energy is the free atom's and the empty sheet's, less that of the deepest minimum that counts, which needn't lie on the path. A height is over the sheet's middle plane, as that lies about the atom. The solid metal is rhombohedral Bi.", "empty_sheet": {"cell": "C66N4", "unstrained_lattice_constant_A": 2.455, "faces_are_alike": true, "widest_straight_channel_radius_to_the_nuclei_A": 1.92, "buckling_A": 0.3, "cell_moment_muB": {"r²SCAN+rVV10": 0.0, "HSE06+rVV10": 0.0, "rev-vdW-DF2": 0.0, "RPBE": 0.0}, "work_function_of_the_upper_face_eV": 4.51, "about": "This is the lowest form that was found from starts near the plain cut. One whose atoms have hopped to other sites could be lower.", "largest_move_as_the_opening_relaxed_A": 0.17}, "free_atom_moment_muB": {"r²SCAN+rVV10": 3.0, "HSE06+rVV10": 3.0, "rev-vdW-DF2": 3.0, "RPBE": 3.0}, "energies": {"barrier_from_above_eV": {"r²SCAN+rVV10": 3.86, "HSE06+rVV10": 3.88, "rev-vdW-DF2": 3.68, "RPBE": 3.59}, "binding_energy_eV": {"r²SCAN+rVV10": 2.85, "HSE06+rVV10": 2.9, "rev-vdW-DF2": 3.08, "RPBE": 1.96}, "top_over_the_free_atom_eV": {"r²SCAN+rVV10": 1.01, "HSE06+rVV10": 0.98, "rev-vdW-DF2": 0.6, "RPBE": 1.63}, "deepest_minimum_over_the_solid_metal_eV": {"r²SCAN+rVV10": -0.3}, "top_over_the_solid_metal_eV": {"r²SCAN+rVV10": 3.56}, "deepest_minimum_over_an_adatom_on_the_perfect_sheet_eV": {"r²SCAN+rVV10": -2.67, "HSE06+rVV10": -2.7, "rev-vdW-DF2": -2.9, "RPBE": -2.07}, "top_over_an_adatom_on_the_perfect_sheet_eV": {"r²SCAN+rVV10": 1.19, "HSE06+rVV10": 1.17, "rev-vdW-DF2": 0.78, "RPBE": 1.52}}, "agreement": {"barrier_from_above": "The 4 functionals span 0.29 eV (8% of r²SCAN+rVV10's value), and agree on the sign.", "binding_energy": "The 4 functionals span 1.12 eV (39% of r²SCAN+rVV10's value), and agree on the sign.", "top_over_the_free_atom": "The 4 functionals span 1.03 eV (102% of r²SCAN+rVV10's value), and agree on the sign."}, "rates": {"about": "log₁₀ of the passages a second of an atom at the upper landing, by Arrhenius's law with an assumed, and not calculated, attempt frequency of 10¹³ per second. It leaves out getting away on the far side, and the atom's leaving by easier ways.", "at_100_C": {"r²SCAN+rVV10": -39.1, "HSE06+rVV10": -39.4, "rev-vdW-DF2": -36.7, "RPBE": -35.5, "spread_in_decades": 3.9}, "at_400_C": {"r²SCAN+rVV10": -15.9, "HSE06+rVV10": -16.0, "rev-vdW-DF2": -14.6, "RPBE": -13.9, "spread_in_decades": 2.2}}, "landing_from_above": {"height_A": 1.21, "nearest_neighbours_A": {"N": [2.23, 2.23, 2.23, 2.23]}, "guest_hirshfeld_moment_muB": 0.0, "guest_bader_charge_e": 1.69, "largest_move_of_a_sheet_atom_A": 0.39, "cell_moment_muB": {"r²SCAN+rVV10": 0.0, "HSE06+rVV10": 0.0, "rev-vdW-DF2": 0.0, "RPBE": 0.0}, "work_function_of_the_upper_face_eV": 3.33}, "top_of_the_path": {"height_A": 0.0, "nearest_neighbours_A": {"N": [2.21, 2.21, 2.21, 2.21]}, "guest_hirshfeld_moment_muB": 0.72, "guest_bader_charge_e": 1.3, "largest_move_of_a_sheet_atom_A": 0.67, "cell_moment_muB": {"r²SCAN+rVV10": 1.0, "HSE06+rVV10": 1.0, "rev-vdW-DF2": 0.99, "RPBE": 1.0}, "work_function_of_the_upper_face_eV": 4.17, "energy_of_bending_the_sheet_alone_eV": 2.62}, "path": {"about": "From above to below, in r²SCAN+rVV10, without the finer mesh. Energies count from the landing from above, and the images' include the smearing's entropy.", "steps": [{"minimum_eV": 0.0, "height_A": 1.21, "nearest_neighbours_A": {"N": [2.23, 2.23, 2.23, 2.23]}}, {"hop": "climbed", "top_eV": 3.92, "images_height_A": [1.21, 1.12, 0.0, -1.04, -1.17, -1.21], "images_eV": [0.0, 0.3, 3.92, 0.67, 0.09, 0.0], "images_cell_moment_muB": [0.0, 0.0, 1.0, 0.0, 0.0, 0.0]}, {"minimum_eV": 0.0, "height_A": -1.21, "nearest_neighbours_A": {"N": [2.23, 2.23, 2.23, 2.23]}}], "crosses_this_far_from_the_axis_A": 0.0}, "structures": {"about": "Cartesian positions in Å, from r²SCAN+rVV10, of the guest and of 24 of the sheet's atoms about its way.", "cell": [[14.728, 0.0, 0.0], [-7.364, 12.755, 0.0], [0.0, 0.0, 14.0]], "empty": ["C -1.75 2.47 -0.07", "N -0.57 1.83 -0.15", "C -1.82 3.90 -0.04", "C 1.82 -3.90 0.04", "N 0.57 -1.83 0.15", "C 1.75 -2.47 0.06", "N 1.87 0.43 -0.15", "C 3.02 -0.27 -0.07", "C 0.58 2.49 -0.12", "C 1.87 1.75 -0.12", "C 0.62 3.91 -0.06", "C 2.99 -1.72 0.00", "C 4.29 0.38 -0.04", "C 3.08 2.50 -0.06", "C -4.29 -0.38 0.04", "C -4.30 -1.79 0.05", "C -3.08 -2.50 0.06", "C -3.02 0.27 0.06", "N -1.87 -0.43 0.15", "C -2.99 1.72 0.00", "C -0.62 -3.91 0.06", "C 0.60 -4.62 0.04", "C -1.87 -1.75 0.12", "C -0.58 -2.49 0.12"], "landing_from_above": ["Bi 0.00 0.00 1.35", "C -1.76 2.47 0.17", "N -0.52 1.86 0.23", "C -1.81 3.89 0.06", "C 1.81 -3.89 0.06", "N 0.52 -1.86 0.24", "C 1.76 -2.47 0.18", "N 1.87 0.48 0.24", "C 3.02 -0.29 0.18", "C 0.65 2.55 0.06", "C 1.88 1.84 0.06", "C 0.64 3.94 -0.07", "C 2.98 -1.72 0.20", "C 4.28 0.38 0.07", "C 3.09 2.52 -0.07", "C -4.28 -0.38 0.07", "C -4.31 -1.80 -0.02", "C -3.09 -2.52 -0.07", "C -3.02 0.29 0.18", "N -1.87 -0.48 0.24", "C -2.98 1.72 0.20", "C -0.64 -3.94 -0.08", "C 0.60 -4.63 -0.03", "C -1.88 -1.84 0.06", "C -0.65 -2.55 0.06"], "top_of_the_path": ["Bi 0.00 0.00 0.00", "C -1.77 2.50 -0.35", "N -0.60 1.97 -0.81", "C -1.82 3.92 -0.27", "C 1.82 -3.92 0.27", "N 0.60 -1.97 0.81", "C 1.77 -2.50 0.35", "N 2.01 0.47 -0.81", "C 3.05 -0.28 -0.35", "C 0.64 2.59 -0.78", "C 1.92 1.85 -0.78", "C 0.65 3.97 -0.52", "C 2.96 -1.71 0.00", "C 4.31 0.38 -0.27", "C 3.11 2.55 -0.52", "C -4.31 -0.38 0.27", "C -4.33 -1.80 0.36", "C -3.11 -2.55 0.52", "C -3.05 0.28 0.35", "N -2.01 -0.47 0.81", "C -2.96 1.71 0.00", "C -0.65 -3.97 0.52", "C 0.60 -4.65 0.36", "C -1.92 -1.85 0.78", "C -0.64 -2.59 0.78"]}, "run_times": ["relaxation with r²SCAN+rVV10 in our DFT code (2 atoms): 4 s on 8 vCPUs (AMD EPYC).", "starting structures, relaxed by the learned potential PET-MAD-S 1.6 (70 atoms): 80 s on 4 vCPUs (AMD EPYC).", "r²SCAN+rVV10 relaxations in our DFT code, with searches for lower electronic states, 7 runs (70 to 71 atoms): 123 to 260 s each on 16 vCPUs (AMD EPYC).", "a search for resting places and paths, by the learned potential PET-MAD-S 1.6 (71 atoms): 297 s on 8 vCPUs (AMD EPYC).", "r²SCAN+rVV10 climbing elastic band in our DFT code, with a search for lower electronic states at its top, 2 runs (71 atoms): 616 to 1,477 s each on 16 vCPUs (AMD EPYC).", "single points in our DFT code, with searches for lower electronic states, by r²SCAN+rVV10, rev-vdW-DF2, RPBE, 4 runs (1 to 71 atoms): 55 to 402 s each on 16 vCPUs (AMD EPYC).", "HSE06+rVV10 single point in our DFT code, started from r²SCAN+rVV10's, with searches for lower electronic states, 4 runs (1 to 71 atoms): 16 to 43 s each on one H200.", "single points in our DFT code, with searches for lower electronic states, by r²SCAN+rVV10 (70 atoms): 113 s on 16 vCPUs (AMD EPYC).", "r²SCAN+rVV10 relaxation of the solid metal in our DFT code (2 atoms): 11 s on 8 vCPUs (AMD EPYC)."]}